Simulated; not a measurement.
{"formula": "YCo6Si4", "space_group": "P-6m2", "property": "altermagnetism and spin splitting", "method": {"name": "r²SCAN", "program": "dft", "known_error": "Its classing of a given order agreed with a second analysis for all 137 antiferromagnets in our tests, so it is as sure as the calculated order and structure."}, "notes": ["The remaining notes are on the crystal's structure and ground state.", "r²SCAN puts the magnetic metals Cr, Fe and Co too low in energy beside many of their compounds, so one that has been made can seem unstable, most of all where that element is among its competing phases.", "r²SCAN can give a metal moments that are too large, or that the real one lacks, and can choose the wrong order."], "structure": {"cell": {"a": 6.534, "c": 3.596}, "sites": [["Y", "1a", 0, 0, 0], ["Co", "3j", 0.5336, 0.4664, 0], ["Co", "3k", 0.2058, 0.7942, 0.5], ["Si", "1c", "1/3", "2/3", 0], ["Si", "3k", 0.8, 0.2, 0.5]], "relaxed_in": "r²SCAN", "starting_structure": "a calculated one from the Alexandria database"}, "values": {"is_altermagnet": false, "largest_spin_moment_within_a_sphere_μB": 0.66}, "ground_state": {"method": "r²SCAN", "program": "dft", "energy_above_hull_meV_per_atom": 10, "magnetic_order": "antiferromagnetic"}, "notes_on_the_results": {"notes": ["In the calculated order, spins are parallel out to 3.60 Å, and opposed in 2/3 of the Co2–Co2 pairs at 4.03 Å and in none at 4.38 Å. An element's sites are numbered as they come in the structure. The real crystal's pattern can be another.", "It isn't an altermagnet, since a translation takes one spin's atoms to the other's, which makes the two spins' bands the same at every k-point. None of the orders that were searched is one."]}}